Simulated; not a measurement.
{"formula": "NbSe2", "space_group": "P6_3mc", "property": "plasma frequency and Fermi velocity", "method": {"name": "r²SCAN+rVV10", "program": "The DFT code and BoltzTraP2 26.3.1", "known_error": "In our tests on 28 metals, its plasma frequencies missed the measured ones by 13% in the median and were mostly too high, most of all in the magnets Fe and FeSn, at 1.7 and 2.6 times the measured."}, "notes": ["BoltzTraP2 interpolated the bands from 12008 irreducible k-points. The sums over the Fermi surface are at 300 K, without spin–orbit coupling. The plasma frequency is Drude's, unscreened. All electrons are taken to have one mean free path λ, which isn't calculated. Correlations that make electrons heavier are left out.", "These are the figures of the magnetic order that is given, and can change much with that order.", "The remaining notes are on the crystal's structure and ground state.", "r²SCAN+rVV10 can give a metal moments that are too large, or that the real one lacks, and can choose the wrong order."], "caution": "The crystal's structure or ground state is in some doubt; see the notes after the results.", "structure": {"cell": {"a": 3.474, "c": 25.715}, "sites": [["Nb", "2b", "1/3", "2/3", 0], ["Nb", "2b", "1/3", "2/3", 0.2487], ["Se", "2a", 0, 0, 0.0646], ["Se", "2a", 0, 0, 0.435], ["Se", "2b", "1/3", "2/3", 0.684], ["Se", "2b", "1/3", "2/3", 0.8137]], "relaxed_in": "r²SCAN+rVV10", "starting_structure": "a calculated one from the Alexandria database"}, "values": {"plasma_frequency_eV": 1.45, "rms_fermi_velocity_1e5_m_per_s": 2.29, "resistivity_times_mean_free_path_1e-16_ohm_m2": 64.7, "lowest_plasma_frequency_eV": 1.03, "highest_plasma_frequency_eV": 1.62, "resistivity_times_mean_free_path_along_best_axis_1e-16_ohm_m2": 49.7, "resistivity_times_mean_free_path_along_worst_axis_1e-16_ohm_m2": 163, "spin_polarisation_of_current_percent": 31}, "measured": ["Measured on NbSe2 (P63/mmc): plasma energy 1.21 eV (along c, conductivity sum rule to 8).", "Measured on NbSe2 (P63/mmc): plasma energy 2.71 eV (in the basal plane, conductivity sum rule to 8)."], "ground_state": {"method": "r²SCAN+rVV10", "program": "dft", "energy_above_hull_meV_per_atom": 0, "magnetic_order": "ferromagnetic", "kind_of_order_is_decided_in_this_method": false}, "notes_on_the_results": {"notes": ["The plasma frequency is 1.62 eV in the ab plane and 1.03 along c, with a root mean square of 1.45.", "The resistivity times λ is 49.7 × 10⁻¹⁶ Ω m² in the ab plane and 163 along c, with a harmonic mean of 64.7.", "The mean plasma frequency is 1.17 eV for the majority spin and 0.85 eV for the minority spin, which add in squares. In these sums the two spins have 0.05 and 0.29 states per eV and atom, with root-mean-square velocities of 4.66 and 1.46 × 10⁵ m/s. With one relaxation time, the current's spin polarisation is 31%, in favour of the majority spin.", "The remaining notes are on the crystal's structure and ground state.", "The crystal's relaxation moved far from the starting structure.", "The crystal's relaxation began in space group C222_1 with 12 atoms in the primitive cell, and didn't keep that symmetry, though it ended within 0.03 Å of some that it had lacked.", "The magnetic order is undecided, since the lowest states are too close to rank with confidence."]}, "run_times": {"this_property": ["r²SCAN+rVV10 single point with band energies, 36 runs (12 atoms, 320 k-points, spin-polarised): from 73 s to 6.8 min (both of those: bands at 667 k-points) on 16 vCPUs, summing to 1.7 h.", "BoltzTraP2, band interpolation and Boltzmann transport, 4 runs (12 atoms, 10 bands): from 3 s (534 irreducible k-points) to 19 s (1,767 irreducible k-points) on 4 vCPUs (AMD EPYC), summing to 30 s.", "BoltzTraP2, band interpolation and Boltzmann transport, 2 runs (12 atoms, 10 bands): 52 s (4,424 irreducible k-points) and 6.3 min (12,008 irreducible k-points) on 32 vCPUs (Intel Xeon).", "Together these used 31 vCPU-hours."]}}